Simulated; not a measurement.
{"formula": "TiFe5", "space_group": "Cmmm", "property": "electric field gradients and quadrupole couplings", "method": {"name": "r²SCAN", "program": "dft", "known_error": "In our tests on 74 crystals, none a known magnet or with a U, 83 quadrupole couplings lay typically 10% from the measured ones, but small ones can be far off, and in four salts with nearly degenerate d orbitals Fe's Mössbauer splittings were mostly 1.6 to 3 times too large."}, "notes": ["The gradients are for atoms at rest. Vzz is the tensor's principal value of largest size. A coupling is the size of eQVzz/h, for the isotope's tabulated quadrupole moment Q (Stone, IAEA, INDC(NDS)-0833, 2021). A site's number counts its element's sites in the structure's order.", "The gradients are those of the magnetic state, whose order, uneven filling of the orbitals or slight distortion can give a site a gradient or an asymmetry that the structure's symmetry forbids. Where it makes a site's atoms differ, the largest is given. An NQR line leaves out the hyperfine field of that order, which would split it.", "The remaining notes are on the crystal's structure and ground state.", "r²SCAN puts the magnetic metals Cr, Fe and Co too low in energy beside many of their compounds, so one that has been made can seem unstable, most of all where that element is among its competing phases.", "r²SCAN can give a metal moments that are too large, or that the real one lacks, and can choose the wrong order."], "caution": "Some of these results are doubtful; see the notes after them.", "structure": {"cell": {"a": 4.096, "b": 8.834, "c": 4.033}, "sites": [["Ti", "2a", 0, 0, 0], ["Fe", "2c", 0.5, 0, 0.5], ["Fe", "4i", 0, 0.3305, 0], ["Fe", "4j", 0, 0.1721, 0.5]], "relaxed_in": "r²SCAN", "starting_structure": "a calculated one from the Alexandria database"}, "values": {"sites": {"Ti": {"Vzz_1e21_V_per_m2": 0.4, "asymmetry": 0.18, "Vzz_axis": "along c", "isotope": "49Ti", "quadrupole_coupling_size_MHz": 2.38, "highest_NQR_line_MHz": 0.509}, "Fe1": {"Vzz_1e21_V_per_m2": -0.79, "asymmetry": 0.54}, "Fe2": {"Vzz_1e21_V_per_m2": -1.44, "asymmetry": 0.75}, "Fe3": {"Vzz_1e21_V_per_m2": 0.98, "asymmetry": 0.99}}}, "ground_state": {"method": "r²SCAN", "program": "dft", "energy_above_hull_meV_per_atom": 31, "magnetic_order": "ferrimagnetic"}, "notes_on_the_results": {"notes": ["At Fe1, Fe2 and Fe3, a coarser mesh of k-points may change the gradient by up to a quarter, or by 0.04 × 10²¹ V/m² where it is small.", "Where the asymmetry is near 1, Vzz's sign and axis say little."]}, "run_times": {"this_property": ["r²SCAN single point with electric field gradients, 2 runs (6 atoms, spin-polarised): 51 s (2,560 k-points) and 96 s (5,400 k-points) on 16 vCPUs (AMD EPYC)."]}}